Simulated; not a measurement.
{"title": "Selective deposition: binding and first reactions of aniline on Si(100)-(2×1), with one Cl on each dimer atom", "notation": "A star marks what is bound to the surface.", "series": [{"series": "Selective deposition: aniline on each surface", "what_changes": "the surface"}, {"series": "Selective deposition: each inhibitor on Si(100)-(2×1), with one Cl on each dimer atom", "what_changes": "the inhibitor"}], "method": {"slab": "The slab was cut from the bulk crystal, with 7 atomic layers and an H-capped back. The lowest 2 layers and their H are held. For this record DFT relaxed all but the 32 held atoms of the slab's 80 (Si₅₆H₁₆Cl₈), in a periodic cell of 10.87 by 10.87 Å at 90° (1.18 nm²) that is 32.5 Å high.", "dft": "Plane-wave PAW DFT, with a cutoff of 510 eV (around which the plane waves fade out), a 2×2 mesh of k-points shifted from Γ by 0.5 and 0.5 of a step, Gaussian smearing of 0.01 eV and a dipole correction. Each gas is one molecule in a box, at the same cutoff. Structures were converged on r²SCAN+rVV10's own forces, to 0.03 eV/Å unless a doubt says otherwise, by our optimiser, in which a learned potential only chooses the next point. Each energy is then a single point with a search for lower electronic states, magnetic ones included. The values in HSE06-D3(BJ), optB88-vdW and rev-vdW-DF2 are such single points on r²SCAN+rVV10's structures, and not those methods' own minima or saddles. ωB97M-V was run only where r²SCAN+rVV10 gives the slab a gap of over 1.2 eV in all the states concerned.", "search_for_poses": "Poses of the whole molecule were proposed by the learned potential PET-MAD-S 1.6.0 and another learned potential, from 240 starts and by brief heating. DFT relaxed 6 of the lowest. The bound state is the lowest that stayed whole, of those and of the reactions' own starts, and a lower one may exist.", "search_for_reactions": "The sorts of reaction were chosen by rule, from the molecule's groups and the face's sites. Each was searched with the potential PET-MAD (PET-MAD-S 1.6, learned from r²SCAN without spin), with D3(BJ) added, from many docked starts at a few sites of each kind and from the lowest poses, by climbing from half-made bonds and by driving them. A second search with a learned potential proposed further paths. DFT followed the likeliest paths of the likeliest sorts, going by their tops and by how firmly their products are held. A product is its own path's, and a lower one may lie at another site. A saddle has a negative curvature in DFT, and was followed down on both sides. No barrier was searched for between the gas, the bound state and a path's own start. A lower path, or another reaction altogether, may exist.", "warnings": "The optimiser's points go through the program's interface for dynamics, which can warn of a trajectory's energy whenever the search jumps to an unrelated structure. A real change of electronic state at a given structure shows against its single point, and is then listed as a doubt.", "states": "All of these are r²SCAN+rVV10's, unless a key names another method. An atom's number is its place in the cell, and a bonded neighbour is any atom within about 1.3 times the sum of the covalent radii, which at a saddle can be a mere contact. Energies count from the surface before the step, with any arriving gas far away. An imaginary wavenumber is from DFT's curvature along a direction that the optimiser's model gave, so its size is a lower limit. Bader's charges are left out where their basins were doubtful, and on a slab with covalent bonds between like atoms, where their signs can mislead. Löwdin's are on another scale, and are too positive by the electrons that their orbitals miss, as their mean shows. A slab's gap and edges are those of the whole thin slab at its k-points, surface states and underside included, so they aren't the material's own. Those points omit Γ, so they can overstate even the slab's gap, and serve only to compare states. Where a molecule has no bound empty level, its LUMO is a state of its box. The dipole is the whole cell's, and is positive where its positive end is on top. Lists of vibrations hold the other atoms still, and so can give a smaller imaginary one. Positions are those of the molecule and the atoms that hold it, with the vacuum along +z."}, "known_errors": ["This method's transition states missed our check against measurements: r²SCAN+rVV10 put 18 of 19, mostly of small molecules on silicon and metals, lower against the gas than experiments do, and was off by 0.38 eV on average (76% of their mean size, or 3.7 decades in a rate at 250 °C), and rev-vdW-DF2 by 0.30 eV (59%). A second check judged r²SCAN+rVV10's mean errors by pass marks that we fixed beforehand. Its measurements are mostly of small molecules, and its desorptions mostly of weakly bound ones, near 200 K. The 55 free-energy barriers to desorption from metals were 22% off, mostly too high, which passes, but is no better than guessing one value for all (rev-vdW-DF2 was 30% off, mostly too low, and misses). Without Au and Ag r²SCAN+rVV10's error is 32%, which would miss. The 31 on bare oxides and graphite were 18% off, which passes (rev-vdW-DF2 was 29% off, and misses). The 20 prefactors of desorption were 1.5 decades off, mostly too high, which only just passes, but is no better than guessing one value for all. The 16 free-energy barriers to a first reaction on metals were 26% off, mostly too low, which misses (rev-vdW-DF2 was 26% off, mostly too low, and misses). The 14 free-energy barriers to a layer's decomposition on metals were 51% off, mostly too high, which misses, and is no better than guessing one value for all (rev-vdW-DF2 was 50% off, and misses). The worst was four times too high, in a perfect layer that left its fragments no free site, and 3 more layers gave no value. The 10 chances that a precursor reacts at a collision were 4.2 decades off, too high in 8, which misses, and is no better than guessing one value for all (rev-vdW-DF2 was 4.0 decades off, too high in 8, and misses). About half of those references are our estimates from the dose that saturates a face, whereas the calculation is for its best site. The 12 chances that H₂ or CH₄ reacts at a collision with a metal were 1.6 decades off, too high in 12, which passes (rev-vdW-DF2 was 1.0 decades off, too high in 10, and passes). The 43 full layers' densities were 27% off, which misses. On metals the outcome was right for 42 of 43 molecules that react on heating, and 18 of 27 that leave whole, which misses. Another 5 of its slowest cases hadn't ended. No rate was checked for a precursor of Mo, Ru or Hf, on a native oxide, or for any precursor on a layer.", "In r²SCAN+rVV10, 39 bound states moved by 0.02 eV on average (1% of the binding), and by 0.2 eV at most. The tops of 34 fastest reactions moved by 0.11 eV (11% of the barrier): four were lower by 0.1 to 0.5 eV, and three were higher, the worst by 0.8 and 1.2 eV. Once a slower reaction's top fell by 0.5 eV, which made it the fastest. Both searches share their potentials and their rules for sites, so they can miss the same path.", "Outside the rates, energies are electronic ones, extrapolated to no smearing, with no zero-point, thermal or entropy terms and no spin–orbit coupling. They hold for this slab and coverage, and the slab's size wasn't varied for this case.", "The face is one ideal slab, without steps, defects or impurities other than any that its description names, and it carries one such molecule in each cell.", "These are calculated steps on ideal slabs, and no forecast of whether or where a film grows, even where the methods agree. A rule that we built on such steps called 22 of 50 published cases of selective deposition rightly (44%), where always saying “no selectivity” gets 25."], "binding": {"value": {"quantity": "adsorption energy, which is negative where it binds. With its sign turned it's the barrier to desorption, if none lies in the way of adsorption", "eV": {"r²SCAN+rVV10": -0.39, "HSE06-D3(BJ)": -0.41, "optB88-vdW": -0.5, "rev-vdW-DF2": -0.35}, "agreement": "The slab's 4 methods with dispersion agree on the sign, and span 0.15 eV, or 38% of r²SCAN+rVV10's value."}, "relaxed_poses_above_the_lowest_in_r²SCAN+rVV10_eV": "0.00, 0.00, 0.01, 0.02, 0.02, 0.03. These are the relaxations' own energies, before any search for a lower magnetic state.", "held_by": "no bond or hydrogen bond, going by distances", "shortest_distances_Å": {"its C to the face's Cl": 3.28}, "states": {"the surface alone": {"bonded_neighbours_Å": {"Cl75": "Si51 2.06", "Cl76": "Si52 2.06"}, "loewdin_charges_e": {"Cl75": -0.2, "Cl76": -0.2, "mean of all atoms": 0.04}, "gap_eV": {"r²SCAN+rVV10": 1.5, "HSE06-D3(BJ)": 1.95}, "band_edges_from_the_vacuum_eV": {"r²SCAN+rVV10": {"highest_filled": -6.22, "lowest_empty": -4.71}, "HSE06-D3(BJ)": {"highest_filled": -6.55, "lowest_empty": -4.6}}, "dipole_e_Å": -0.66}, "the free molecule": {"bonded_neighbours_Å": {"N81": "H88 1.01, H89 1.01, C82 1.39", "C83": "H90 1.08, C84 1.39, C82 1.40", "C87": "H94 1.08, C86 1.39, C82 1.40"}, "loewdin_charges_e": {"N81": -0.55, "C83": -0.17, "C87": -0.17, "mean of all atoms": 0.04}, "homo_lumo_gap_eV": {"r²SCAN+rVV10": 4.29, "HSE06-D3(BJ)": 5.05}}, "the bound molecule": {"bonded_neighbours_Å": {"Cl75": "Si51 2.06", "Cl76": "Si52 2.06", "N81": "H88 1.01, H89 1.01, C82 1.39", "C83": "H90 1.09, C84 1.39, C82 1.40", "C87": "H94 1.09, C86 1.39, C82 1.40"}, "loewdin_charges_e": {"Cl75": -0.19, "Cl76": -0.19, "N81": -0.54, "C83": -0.17, "C87": -0.17, "mean of all atoms": 0.04}, "gap_eV": {"r²SCAN+rVV10": 0.46, "HSE06-D3(BJ)": 1.01}, "dipole_e_Å": -0.82}}, "vibrations": {"method": "r²SCAN+rVV10, harmonic, with imaginary wavenumbers written as negative", "moving_atoms": "C6H7N", "zero_point_energy_less_the_reactants_eV": 0.02, "wavenumbers_per_cm": [3646, 3545, 3183, 3166, 3159, 3143, 3142, 1655, 1639, 1619, 1528, 1498, 1378, 1363, 1308, 1197, 1176, 1137, 1066, 1048, 1013, 990, 974, 889, 836, 835, 766, 716, 634, 596, 535, 511, 424, 386, 321, 233, 80, 64, 50, 30, 19, 3]}, "positions_Å": "Si51 2.22 0.50 14.92; Si52 4.94 3.21 14.92; Cl75 2.76 -0.01 16.84; Cl76 5.45 2.68 16.84; N81 3.30 2.14 19.72; C82 4.29 1.17 19.83; C83 5.64 1.53 19.91; C84 6.62 0.55 20.05; C85 6.28 -0.79 20.11; C86 4.94 -1.15 20.04; C87 3.95 -0.19 19.91; H88 2.43 1.82 19.31; H89 3.60 3.01 19.32; H90 5.91 2.58 19.88; H91 7.66 0.86 20.11; H92 7.05 -1.55 20.21; H93 4.65 -2.20 20.10; H94 2.91 -0.48 19.87"}, "reactions": [{"sort": "condensation of its N–H with the face's Cl", "equation": "Cl* + aniline → NHPh* + HCl", "reacting_bonds": {"where_the_path's_search_began": "in place of a Cl atom bonded to one Si", "bonds_to_form": ["H88–Cl76", "N81–Si52"], "bonds_to_break": ["Cl76–Si52", "H88–N81"]}, "outcome": "Three saddles were found on the path.", "doubts": ["Some of these results are doubtful; see the notes after them."], "values": [{"quantity": "barrier, from the bound molecule to the highest saddle", "eV": {"r²SCAN+rVV10": 0.85, "HSE06-D3(BJ)": 0.85, "optB88-vdW": 0.84, "rev-vdW-DF2": 0.84}, "agreement": "The slab's 4 methods with dispersion span 0.01 eV, or 1% of r²SCAN+rVV10's value."}, {"quantity": "energy of the highest saddle, from the reactants apart", "eV": {"r²SCAN+rVV10": 0.46, "HSE06-D3(BJ)": 0.43, "optB88-vdW": 0.34, "rev-vdW-DF2": 0.49}, "agreement": "The slab's 4 methods with dispersion agree on the sign, and span 0.15 eV, or 33% of r²SCAN+rVV10's value."}, {"quantity": "reaction energy with all the products on the surface, from the reactants apart", "eV": {"r²SCAN+rVV10": 0.11, "HSE06-D3(BJ)": 0.08, "optB88-vdW": 0.0, "rev-vdW-DF2": 0.14}, "agreement": "The slab's 4 methods with dispersion span 0.14 eV, or 127% of r²SCAN+rVV10's value."}, {"quantity": "reaction energy with the by-product in the gas, from the reactants apart", "eV": {"r²SCAN+rVV10": 0.35, "HSE06-D3(BJ)": 0.32, "optB88-vdW": 0.25, "rev-vdW-DF2": 0.34}, "agreement": "The slab's 4 methods with dispersion agree on the sign, and span 0.10 eV, or 29% of r²SCAN+rVV10's value."}, {"quantity": "desorption energy of the by-product, which includes the surface's relaxation afterwards, with no barrier searched for", "eV": {"r²SCAN+rVV10": 0.24, "HSE06-D3(BJ)": 0.24, "optB88-vdW": 0.25, "rev-vdW-DF2": 0.2}, "agreement": "The slab's 4 methods with dispersion agree on the sign, and span 0.05 eV, or 21% of r²SCAN+rVV10's value."}], "states": [{"state": "the path's start", "is": "a minimum", "energy_eV": -0.33, "lengths_Å": {"H88–Cl76": 4.32, "N81–Si52": 4.92, "Cl76–Si52": 2.04, "H88–N81": 1.01}, "bonded_neighbours_Å": {"Si52": "Cl76 2.04, Si43 2.35, Si44 2.35, Si49 2.42", "Cl76": "Si52 2.04", "N81": "H89 1.01, H88 1.01, C82 1.38", "H88": "N81 1.01"}, "loewdin_charges_e": {"Si52": 0.38, "Cl76": -0.17, "N81": -0.54, "H88": 0.33, "mean of all atoms": 0.04}, "gap_eV": {"r²SCAN+rVV10": 0.54, "HSE06-D3(BJ)": 1.11}, "dipole_e_Å": -0.61}, {"state": "saddle 1", "is": "a saddle", "energy_eV": 0.01, "lengths_Å": {"H88–Cl76": 3.24, "N81–Si52": 2.6, "Cl76–Si52": 2.11, "H88–N81": 1.02}, "angles_deg": {"Si52–Cl76–H88": 65, "N81–H88–Cl76": 66, "Cl76–Si52–N81": 78, "H88–N81–Si52": 105}, "imaginary_wavenumber_per_cm": 76, "bonded_neighbours_Å": {"Si52": "Cl76 2.11, Si44 2.37, Si43 2.39, Si49 2.49", "Cl76": "Si52 2.11", "N81": "H89 1.01, H88 1.02, C82 1.42", "H88": "N81 1.02"}, "loewdin_charges_e": {"Si52": 0.4, "Cl76": -0.23, "N81": -0.5, "H88": 0.31, "mean of all atoms": 0.04}, "gap_eV": {"r²SCAN+rVV10": 1.43, "HSE06-D3(BJ)": 1.88}, "dipole_e_Å": -0.32}, {"state": "intermediate 1", "is": "a minimum", "energy_eV": -0.07, "lengths_Å": {"H88–Cl76": 2.94, "N81–Si52": 2.06, "Cl76–Si52": 2.21, "H88–N81": 1.02}}, {"state": "saddle 2", "is": "a saddle", "energy_eV": 0.27, "lengths_Å": {"H88–Cl76": 2.2, "N81–Si52": 1.97, "Cl76–Si52": 2.6, "H88–N81": 1.03}, "angles_deg": {"Si52–Cl76–H88": 59, "N81–H88–Cl76": 119, "Cl76–Si52–N81": 76, "H88–N81–Si52": 101}, "imaginary_wavenumber_per_cm": 93, "bonded_neighbours_Å": {"Si52": "N81 1.97, Si44 2.37, Si43 2.37, Si49 2.47, Cl76 2.60", "Cl76": "Si52 2.60", "N81": "H89 1.02, H88 1.03, C82 1.46, Si52 1.97", "H88": "N81 1.03"}, "loewdin_charges_e": {"Si52": 0.42, "Cl76": -0.47, "N81": -0.45, "H88": 0.36, "mean of all atoms": 0.04}, "gap_eV": {"r²SCAN+rVV10": 1.49, "HSE06-D3(BJ)": 1.94}, "dipole_e_Å": -0.05}, {"state": "intermediate 2", "is": "a minimum", "energy_eV": -0.09, "lengths_Å": {"H88–Cl76": 2.07, "N81–Si52": 1.91, "Cl76–Si52": 3.34, "H88–N81": 1.05}, "other_bonds_since_the_reactants": "Si43–Cl76 formed"}, {"state": "saddle 3", "is": "a saddle", "energy_eV": 0.46, "lengths_Å": {"H88–Cl76": 1.32, "N81–Si52": 1.76, "Cl76–Si52": 4.12, "H88–N81": 1.8}, "angles_deg": {"Si52–Cl76–H88": 24, "N81–H88–Cl76": 168, "Cl76–Si52–N81": 44, "H88–N81–Si52": 112}, "imaginary_wavenumber_per_cm": 48, "bonded_neighbours_Å": {"Si52": "N81 1.76, Si44 2.38, Si43 2.40, Si49 2.44", "Cl76": "H88 1.32", "N81": "H89 1.02, C82 1.43, Si52 1.76", "H88": "Cl76 1.32"}, "loewdin_charges_e": {"Si52": 0.47, "Cl76": -0.25, "N81": -0.58, "H88": 0.23, "mean of all atoms": 0.04}, "gap_eV": {"r²SCAN+rVV10": 1.45, "HSE06-D3(BJ)": 1.91}, "dipole_e_Å": -0.5}, {"state": "the path's end", "is": "a minimum", "energy_eV": 0.11, "lengths_Å": {"H88–Cl76": 1.29, "N81–Si52": 1.73, "Cl76–Si52": 5.9, "H88–N81": 3.69}, "bonded_neighbours_Å": {"Si52": "N81 1.73, Si44 2.36, Si43 2.39, Si49 2.44", "Cl76": "H88 1.29", "N81": "H89 1.01, C82 1.40, Si52 1.73", "H88": "Cl76 1.29"}, "loewdin_charges_e": {"Si52": 0.49, "Cl76": -0.2, "N81": -0.58, "H88": 0.27, "mean of all atoms": 0.04}, "gap_eV": {"r²SCAN+rVV10": 1.23, "HSE06-D3(BJ)": 1.72}, "dipole_e_Å": -0.53}, {"state": "the surface after the step", "is": "a minimum", "lengths_Å": {"N81–Si52": 1.72}, "bonded_neighbours_Å": {"Si52": "N81 1.72, Si44 2.36, Si43 2.39, Si49 2.44", "N81": "H89 1.01, C82 1.40, Si52 1.72"}, "loewdin_charges_e": {"Si52": 0.5, "N81": -0.58, "mean of all atoms": 0.04}, "gap_eV": {"r²SCAN+rVV10": 1.11, "HSE06-D3(BJ)": 1.6}, "band_edges_from_the_vacuum_eV": {"r²SCAN+rVV10": {"highest_filled": -5.53, "lowest_empty": -4.42}, "HSE06-D3(BJ)": {"highest_filled": -5.92, "lowest_empty": -4.32}}, "dipole_e_Å": -0.47}, {"state": "the leaving gas", "is": "a molecule of HCl", "lengths_Å": {"H88–Cl76": 1.28}, "bonded_neighbours_Å": {"Cl76": "H88 1.28", "H88": "Cl76 1.28"}, "loewdin_charges_e": {"Cl76": -0.19, "H88": 0.28, "mean of all atoms": 0.05}, "homo_lumo_gap_eV": {"r²SCAN+rVV10": 7.77, "HSE06-D3(BJ)": 8.29}}], "vibrations_at_its_top": {"method": "r²SCAN+rVV10, harmonic, with imaginary wavenumbers written as negative", "moving_atoms": "C6H7ClNSi", "zero_point_energy_less_the_reactants_eV": -0.06, "wavenumbers_per_cm": [3479, 3191, 3183, 3176, 3169, 3162, 2347, 1635, 1628, 1520, 1501, 1395, 1368, 1282, 1231, 1197, 1180, 1105, 1050, 1022, 1000, 975, 902, 876, 828, 786, 756, 708, 707, 661, 630, 592, 531, 486, 416, 391, 349, 347, 273, 183, 150, 129, 103, 92, 87, 53, 28, -34]}, "positions_Å": {"saddle 3": "Si43 4.02 1.44 13.88; Si44 6.69 4.13 13.71; Si49 3.16 5.01 14.92; Si52 4.91 3.32 15.07; Cl76 5.42 0.25 17.76; N81 5.51 3.18 16.72; C82 4.73 3.55 17.86; C83 5.24 4.43 18.81; C84 4.48 4.76 19.92; C85 3.20 4.23 20.08; C86 2.70 3.35 19.13; C87 3.46 3.01 18.03; H88 5.60 1.46 17.25; H89 6.47 3.50 16.82; H90 6.23 4.85 18.68; H91 4.88 5.45 20.65; H92 2.61 4.49 20.95; H93 1.72 2.91 19.25; H94 3.08 2.30 17.30", "the surface after the step": "Si43 4.03 1.44 13.79; Si44 6.71 4.14 13.70; Si49 3.23 4.95 14.95; Si52 4.97 3.25 15.02; N81 5.69 2.97 16.56; C82 5.13 2.68 17.81; C83 5.99 2.46 18.90; C84 5.46 2.18 20.15; C85 4.08 2.13 20.35; C86 3.24 2.35 19.26; C87 3.76 2.62 18.01; H89 6.70 3.03 16.59; H90 7.06 2.50 18.76; H91 6.13 2.01 20.99; H92 3.67 1.92 21.32; H93 2.16 2.30 19.39; H94 3.08 2.79 17.18"}, "notes_on_the_results": {"doubts": ["At saddle 3 none of the step's own bonds is clearly forming or breaking: each is either well beyond a bond's length or little changed by the unstable mode, in which Cl76 moves most. So it's either a very loose saddle or that of another motion on the way, such as a group's turning. Values that rest on it are this path's, and a better path may lie lower."]}}, {"sort": "scission of its N–H bond", "equation": "aniline → NHPh* + H*, by N–H scission, opening one of the face's Si–Si bonds", "reacting_bonds": {"where_the_path's_search_began": "with the molecule's H brought to a Si atom bonded to one Cl and three Si, and its N to a Si atom bonded to one Cl and three Si, across the bond between those", "bonds_to_form": ["H89–Si49", "N81–Si52"], "bonds_to_break": ["N81–H89", "Si49–Si52"]}, "outcome": "One saddle was found on the path. The product has a lower form, which a learned potential found and DFT relaxed, and the way to it wasn't calculated. The reaction energy is that form's.", "values": [{"quantity": "barrier, from the bound molecule to the highest saddle", "eV": {"r²SCAN+rVV10": 1.54, "HSE06-D3(BJ)": 1.54, "optB88-vdW": 1.52, "rev-vdW-DF2": 1.49}, "agreement": "The slab's 4 methods with dispersion span 0.05 eV, or 3% of r²SCAN+rVV10's value."}, {"quantity": "energy of the highest saddle, from the reactants apart", "eV": {"r²SCAN+rVV10": 1.15, "HSE06-D3(BJ)": 1.13, "optB88-vdW": 1.02, "rev-vdW-DF2": 1.14}, "agreement": "The slab's 4 methods with dispersion agree on the sign, and span 0.13 eV, or 11% of r²SCAN+rVV10's value."}, {"quantity": "reaction energy with all the products on the surface, from the reactants apart", "eV": {"r²SCAN+rVV10": 0.14, "HSE06-D3(BJ)": 0.1, "optB88-vdW": 0.02, "rev-vdW-DF2": 0.19}, "agreement": "The slab's 4 methods with dispersion agree on the sign, and span 0.17 eV, or 121% of r²SCAN+rVV10's value."}], "states": [{"state": "the saddle", "is": "a saddle", "energy_eV": 1.15, "lengths_Å": {"H89–Si49": 1.76, "N81–Si52": 1.83, "N81–H89": 1.27, "Si49–Si52": 3.45}, "angles_deg": {"N81–H89–Si49": 175, "Si52–Si49–H89": 33, "H89–N81–Si52": 87, "Si49–Si52–N81": 61}, "imaginary_wavenumber_per_cm": 1077, "bonded_neighbours_Å": {"Si49": "H89 1.76, Cl73 2.09, Si41 2.32, Si48 2.33", "Si52": "N81 1.83, Cl76 2.05, Si44 2.36, Si43 2.36", "N81": "H88 1.02, H89 1.27, C82 1.43, Si52 1.83", "H89": "N81 1.27, Si49 1.76"}, "loewdin_charges_e": {"Si49": 0.16, "Si52": 0.7, "N81": -0.5, "H89": 0.16, "mean of all atoms": 0.04}, "gap_eV": {"r²SCAN+rVV10": 1.08, "HSE06-D3(BJ)": 1.53}, "dipole_e_Å": -0.21}, {"state": "the settled product", "bonded_neighbours_Å": {"Si49": "H89 1.51, Cl73 2.06, Si48 2.32, Si41 2.33", "Si52": "N81 1.72, Cl76 2.07, Si44 2.39, Si43 2.39", "N81": "H88 1.01, C82 1.42, Si52 1.72", "H89": "Si49 1.51"}, "loewdin_charges_e": {"Si49": 0.51, "Si52": 0.77, "N81": -0.61, "H89": -0.14, "mean of all atoms": 0.04}, "gap_eV": {"r²SCAN+rVV10": 1.32, "HSE06-D3(BJ)": 1.81}, "dipole_e_Å": -0.46}]}], "rates": {"about": "Rates are by transition-state theory, from each named method's energies on r²SCAN+rVV10's structures, with a value for each temperature. The spread is the range of the methods' logarithms. rev-vdW-DF2 and optB88-vdW are close kin, so their agreement shows little. Gases are ideal, with their translation, rigid rotation, symmetry number and spin. Calculated vibrations are r²SCAN+rVV10's harmonic ones, of the whole molecule and of the surface's light atoms that it engages. A small imaginary one counts as real, and any under 50 cm⁻¹ is raised to that. Estimated vibrations come from a rule of ours, which turns a gas's rigid motions into soft vibrations and is fitted to calculated ones, so their prefactors are only typical ones. On 919 calculated states, most of them outside that fit, it misses the free energy's thermal part by 12% on average (about 13-fold in a rate at 280 °C), and by far more with bulky ligands, so it's shifted to match a like calculated state where there is one. Every site is taken to cover 0.2 nm², to match the calculated one, to ignore its neighbours and to trap each molecule that strikes it while it's empty. Desorption follows from that by detailed balance. “At once” marks a constant over kT/h, about 10¹³ s⁻¹, where this theory fails and no spread is given. A reaction's rate is how fast an unreacted site is converted for good, if that were its only reaction. A product can fall back until its by-product leaves, or until a further step uses it up, which is assumed to take a second. Only the time that a site spends unreacted is counted, so a rate can exceed that step's. The rate includes the wait for a molecule, so it can't exceed the collisions, and methods that all reach that limit may still differ on the barrier. Tunnelling, other conformers and a weakly bound molecule's free gliding are left out, so the spread isn't the whole error. These are single steps on an ideal face, and not rates of growth.", "celsius": [150, 250, 350, 450], "gas_pressure_Pa": 10, "log10_collisions_with_a_site_per_second": [4.4, 4.4, 4.3, 4.3], "the_whole_molecule": {"vibrations": "calculated", "entropy_of_adsorption_J_per_mol_K_at_250_C_and_1_bar": -155, "desorption": {"log10_rate_constant_per_second": {"r²SCAN+rVV10": [12.9, "at once", "at once", "at once"], "rev-vdW-DF2": ["at once", "at once", "at once", "at once"], "optB88-vdW": [11.7, 12.6, "at once", "at once"], "HSE06-D3(BJ)": [12.6, "at once", "at once", "at once"]}}, "log10_share_of_sites_taken_if_it_did_not_react": {"r²SCAN+rVV10": [-8.5, -9.2, -9.6, -9.9], "rev-vdW-DF2": [-8.9, -9.5, -9.9, -10.2], "optB88-vdW": [-7.2, -8.2, -8.8, -9.2], "HSE06-D3(BJ)": [-8.2, -9.0, -9.5, -9.8], "spread": [1.7, 1.3, 1.1, 1.0]}}, "reactions": [{"equation": "Cl* + aniline → NHPh* + HCl", "vibrations": "calculated", "over_its_transition_state_from_the_bound_molecule": {"log10_prefactor_per_second_at_250_C": 11.0, "arrhenius_activation_energy_eV_at_250_C": {"r²SCAN+rVV10": 0.76, "rev-vdW-DF2": 0.74, "optB88-vdW": 0.74, "HSE06-D3(BJ)": 0.75}, "log10_rate_constant_per_second": {"r²SCAN+rVV10": [2.0, 3.7, 4.8, 5.7], "rev-vdW-DF2": [2.1, 3.8, 5.0, 5.8], "optB88-vdW": [2.1, 3.8, 5.0, 5.8], "HSE06-D3(BJ)": [2.1, 3.8, 4.9, 5.8], "spread": [0.1, 0.1, 0.2, 0.1]}}, "log10_reverse_rate_constant_per_second": {"r²SCAN+rVV10": [6.0, 6.8, 7.3, 7.7], "rev-vdW-DF2": [6.2, 6.9, 7.4, 7.8], "optB88-vdW": [6.1, 6.9, 7.4, 7.8], "HSE06-D3(BJ)": [6.1, 6.9, 7.4, 7.8], "spread": [0.2, 0.1, 0.1, 0.1]}, "desorption_of_its_by_product": {"log10_prefactor_per_second_at_250_C": 13.5, "arrhenius_activation_energy_eV_at_250_C": {"r²SCAN+rVV10": 0.15, "rev-vdW-DF2": 0.11, "optB88-vdW": 0.17, "HSE06-D3(BJ)": 0.15}, "log10_rate_constant_per_second": {"r²SCAN+rVV10": [11.6, 12.0, 12.2, 12.4], "rev-vdW-DF2": [12.1, 12.4, 12.6, 12.7], "optB88-vdW": [11.5, 11.9, 12.1, 12.3], "HSE06-D3(BJ)": [11.7, 12.0, 12.3, 12.4], "spread": [0.6, 0.5, 0.5, 0.4]}}, "log10_chance_that_a_colliding_molecule_reacts_before_it_leaves": {"r²SCAN+rVV10": [-11.0, -9.9, -9.1, -8.6], "rev-vdW-DF2": [-11.2, -10.1, -9.3, -8.7], "optB88-vdW": [-9.5, -8.7, -8.2, -7.7], "HSE06-D3(BJ)": [-10.6, -9.6, -8.9, -8.4], "spread": [1.7, 1.4, 1.1, 1.0]}, "log10_rate_per_site_per_second_if_it_were_the_only_reaction": {"r²SCAN+rVV10": [-6.5, -5.5, -4.8, -4.3], "rev-vdW-DF2": [-6.8, -5.7, -5.0, -4.4], "optB88-vdW": [-5.1, -4.4, -3.8, -3.4], "HSE06-D3(BJ)": [-6.2, -5.2, -4.6, -4.0], "spread": [1.7, 1.3, 1.2, 1.0]}}, {"equation": "aniline → NHPh* + H*, by N–H scission, opening one of the face's Si–Si bonds", "note": "By r²SCAN+rVV10 at 150 °C its product mostly falls back, so its rate rests on the assumed further step, and would be higher if that is quicker.", "vibrations": "calculated and estimated", "over_its_transition_state_from_the_bound_molecule": {"log10_prefactor_per_second_at_250_C": 11.0, "log10_rate_constant_per_second": {"r²SCAN+rVV10": [-6.2, -2.9, -0.7, 0.9], "rev-vdW-DF2": [-5.6, -2.4, -0.3, 1.3], "optB88-vdW": [-6.0, -2.7, -0.5, 1.1], "HSE06-D3(BJ)": [-6.2, -2.9, -0.7, 0.9], "spread": [0.6, 0.5, 0.4, 0.4]}}, "log10_rate_per_site_per_second_if_it_were_the_only_reaction": {"r²SCAN+rVV10": [-15.9, -15.6, -15.3, -15.2], "rev-vdW-DF2": [-16.5, -16.0, -15.7, -15.5], "optB88-vdW": [-14.5, -14.4, -14.4, -14.4], "HSE06-D3(BJ)": [-15.5, -15.2, -15.1, -14.9], "spread": [2.0, 1.6, 1.3, 1.1]}}]}, "run_times": ["placing of the adsorbate's starts, by geometry alone: 3 s on 4 vCPUs (AMD EPYC).", "relaxations with a learned potential, and not DFT, 2 runs (94 atoms): 2 to 28 s each on one shared H100.", "anneals by molecular dynamics, and relaxations with a learned potential, and not DFT, 3 runs (92 to 94 atoms): 48 to 66 s each on one shared H100.", "search for poses with the learned potential PET-MAD-S 1.6.0 and D3 (94 atoms): 721 s on 16 vCPUs (Intel Xeon).", "r²SCAN+rVV10 relaxation, with the learned potential PET-MAD choosing the steps, 12 runs (80 to 94 atoms): 43 to 330 s each on 16 vCPUs (AMD EPYC, Intel Xeon).", "r²SCAN+rVV10 single point, with a search for lower electronic states, 17 runs (80 to 94 atoms): 63 to 469 s each on 16 vCPUs (AMD EPYC, Intel Xeon).", "r²SCAN+rVV10 relaxation of a molecule in the DFT code, with the learned potential PET-MAD choosing the steps, 2 runs (2 to 14 atoms): 25 to 44 s each on 8 vCPUs (AMD EPYC, Intel Xeon).", "r²SCAN+rVV10 single point of a molecule in the DFT code, with a search for lower electronic states, 2 runs (2 to 14 atoms): 33 to 47 s each on 8 vCPUs (AMD EPYC, Intel Xeon).", "search for the step's paths with the learned potential PET-MAD and D3(BJ), 2 runs (94 atoms): 2,923 to 3,319 s each on 16 vCPUs (AMD EPYC).", "first guesses at the step's saddles with the learned potential PET-MAD and D3(BJ), 2 runs (94 atoms): 189 to 210 s each on 16 vCPUs (Intel Xeon).", "searches for saddles and their ends with a learned potential, and not DFT, 6 runs (94 atoms): 10 to 464 s each on one shared H100.", "turning groups about their bonds, with no energies, 2 runs: 3 to 7 s each on 4 vCPUs (AMD EPYC).", "checks of the proposed structures with the learned potential PET-MAD and D3(BJ), 2 runs (94 atoms): 235 to 654 s each on 8 vCPUs (AMD EPYC).", "r²SCAN+rVV10 search for saddles and their ends in the DFT code, with the learned potential PET-MAD choosing the steps, 2 runs (94 atoms): 973 to 1,422 s each on 32 vCPUs (Intel Xeon).", "rev-vdW-DF2 single point of a molecule in the DFT code, with a search for lower electronic states, 2 runs (2 to 14 atoms): 17 to 27 s each on 8 vCPUs (AMD EPYC, Intel Xeon).", "optB88-vdW single point of a molecule in the DFT code, with a search for lower electronic states, 2 runs (2 to 14 atoms): 16 to 26 s each on 8 vCPUs (AMD EPYC, Intel Xeon).", "HSE06-D3(BJ) single point of a molecule in the DFT code, with a search for lower electronic states, 2 runs (2 to 14 atoms): 26 to 32 s each on 8 vCPUs (AMD EPYC, Intel Xeon).", "rev-vdW-DF2 single point, with a search for lower electronic states, 3 runs (80 to 94 atoms): 68 to 186 s each on 16 vCPUs (AMD EPYC, Intel Xeon).", "optB88-vdW single point, with a search for lower electronic states, 3 runs (80 to 94 atoms): 48 to 213 s each on 16 vCPUs (AMD EPYC, Intel Xeon).", "HSE06-D3(BJ) single point, with a search for lower electronic states, 3 runs (80 to 94 atoms): 239 to 399 s each on 16 vCPUs (AMD EPYC).", "rev-vdW-DF2 single points on 6 structures in the DFT code, with a search for lower electronic states (94 atoms): 761 s on 16 vCPUs (AMD EPYC).", "optB88-vdW single points on 6 structures in the DFT code, with a search for lower electronic states (94 atoms): 874 s on 16 vCPUs (Intel Xeon).", "HSE06-D3(BJ) single points on 6 structures in the DFT code, with a search for lower electronic states (94 atoms): 5,209 s on 16 vCPUs (Intel Xeon).", "ωB97M-V single point, with a search for lower electronic states (94 atoms): 1,530 s on 16 vCPUs (AMD EPYC).", "rev-vdW-DF2 single points on 3 structures in the DFT code, with a search for lower electronic states (94 atoms): 172 s on 16 vCPUs (AMD EPYC).", "optB88-vdW single points on 3 structures in the DFT code, with a search for lower electronic states (94 atoms): 195 s on 16 vCPUs (AMD EPYC).", "HSE06-D3(BJ) single points on 3 structures in the DFT code, with a search for lower electronic states (94 atoms): 1,702 s on 16 vCPUs (Intel Xeon).", "r²SCAN+rVV10 force constants by finite differences in the DFT code, 7 runs (80 to 94 atoms): 110 to 3,186 s each on 16 vCPUs (AMD EPYC, Intel Xeon).", "r²SCAN+rVV10 force constants by finite differences in the DFT code, 2 runs (2 to 14 atoms): 47 to 442 s each on 8 vCPUs (AMD EPYC, Intel Xeon)."]}